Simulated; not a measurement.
{"formula": "KI4Br", "space_group": "P-1", "property": "Bader charges", "method": {"name": "r²SCAN+rVV10, with Bader's analysis of the density", "program": "our DFT code", "known_error": "In our tests on over 100 crystals, our DFT code's and VASP's mean charges of an element differed by 0.01 e in the median, and by about 0.3 e at most, in perchlorates, where our DFT code's match a calculation with all the electrons."}, "notes": ["Sites are numbered by element in the order of the structure's list, and are given only where an element's atoms differ by 0.05 e or more.", "A Bader charge is not an oxidation state: in a salt it's usually smaller, and in an alloy it also counts how the atoms share the space.", "Our own script averages the atoms' charges, and gives any maximum of the density on a bond between two like atoms of a non-metal or metalloid to those atoms.", "The values leave out spin–orbit coupling.", "The remaining notes are on the crystal's structure and ground state.", "The gap of a halide in r²SCAN+rVV10 is typically 25 to 35% too narrow, by our tests.", "With spin–orbit coupling a gap in r²SCAN+rVV10 is usually too narrow, so it needn't be nearer the real one than the gap without."], "caution": "The crystal's structure or ground state is in some doubt; see the notes after the results.", "values": {"mean_charges_e": {"K": 0.84, "I": -0.1, "Br": -0.43}, "charges_of_unlike_sites_e": {"I1": -0.01, "I2": -0.2, "I3": 0.05, "I4": -0.26}, "mean_basin_volumes_Å3": {"K": 22.8, "I": 47.6, "Br": 38.3}}, "structure": {"cell": {"a": 8.736, "b": 9.26, "c": 9.444, "alpha": 53.09, "beta": 56.33, "gamma": 72.52}, "sites": [["K", "2i", 0.2629, 0.5815, 0.2317], ["I", "2i", 0.1424, 0.1146, 0.6476], ["I", "2i", 0.0757, 0.7534, 0.5353], ["I", "2i", 0.338, 0.2825, 0.8425], ["I", "2i", 0.3037, 0.6088, 0.8204], ["Br", "2i", 0.3959, -0.0213, 0.8156]], "relaxed_in": "r²SCAN+rVV10", "starting_structure": "a calculated one from the Alexandria database"}, "ground_state": {"method": "r²SCAN+rVV10", "program": "our DFT code", "energy_above_hull_meV_per_atom": 72, "magnetic_order": "none"}, "notes_on_the_results": {"notes": ["The remaining notes are on the crystal's structure and ground state.", "The crystal's relaxation moved far from the starting structure.", "The crystal's strongest bonds, judged by their lengths, formed layers before its relaxation, and now form a three-dimensional network."]}, "run_times": {"this_property": ["Our DFT code, r²SCAN+rVV10 single point with Bader charges (12 atoms, 96 k-points): 35 s on 16 vCPUs (Intel Xeon)."]}}